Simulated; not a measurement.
{"material": "amorphous Si₆₅Sr₃₅ oxynitride with 59% N", "family": "silicate glasses and oxynitrides", "design": {"base": "Si", "second": "Sr", "second_percent": 35, "third": null, "third_percent": 0, "fourth": null, "fourth_percent": 0, "nitrogen": 59}, "nominal_atomic_percent": {"N": 33.06, "O": 22.97, "Si": 28.58, "Sr": 15.39}, "method": "One cell of this glass, which learned potentials quenched from the melt and DFT then relaxed. One cell's values scatter about the glass's. Springs kept the hot anions from pairing. So fast a quench leaves more disorder than a real glass has, and the composition may really crystallise or unmix. VASP then calculated the cells in r²SCAN+rVV10 at one k-point, without spin. A cell counts as relaxed if no force is over 0.15 eV/Å. A learned potential proposes how the ions follow a strain or a field, and directions in which it slides are pinned. That can leave one cell's modulus a fifth too high. The moduli are Voigt's averages, an upper bound. Neighbours are counted within 1.32 times the cation's usual distance to its three nearest anions, and their means are over the cations. The mean bond length averages each kind of bond's median. The formation energy is from the elements' crystals and molecules, whose runs had their own cutoff and k-meshes, with no correction. The electrons' responses are plain r²SCAN's. The spectrum is of independent electrons on a finer mesh, with the empty bands raised by HSE06's shift. Tauc's line is fitted where α is 30,000 to 200,000 per cm, and no gap is given where it ends well below the cells' lowest transitions. The index is at 633 nm, from ε∞ in a finite field, with that spectrum's dispersion.", "check_against_measurements": {"summary": "Against measurements on dense films and bulk glasses of oxides and oxynitrides, this method's mean error, and its root-mean-square error in a change, were: density 1% low and 5% (45 cases); Young's modulus 18% low and 21% (29 cases); index 1% high and 3% (34 cases); dielectric constant κ 3% low and 37% (76 cases); Tauc gap 13% low and 23% (31 cases, and 1 with no value). Over amorphous materials of all sorts, they were 1% high and 2% for 50 bond lengths, and 1% high and 13% for 53 coordination numbers. No formation energy or thermal conductivity was compared.", "properties": {"density": {"bar": "met", "least_change_taken_as_resolved": "12%"}, "Young's modulus": {"bar": "missed, with an error in a change of 21% (23% among films), against a bar of 11% and 64% for predicting no change", "least_change_taken_as_resolved": "26%"}, "refractive index": {"bar": "missed, with an error in a change of 4.1% among films, against a bar of 3.5% and 19% for predicting no change", "least_change_taken_as_resolved": "7%"}, "dielectric constant κ": {"bar": "missed, with an error in a change of 37% (45% among films), against a bar of 15% and 90% for predicting no change", "least_change_taken_as_resolved": "45%"}, "Tauc gap": {"bar": "missed, with an error in a change of 23%, against a bar of 9% and 39% for predicting no change", "least_change_taken_as_resolved": "26%"}, "mean bond length": {"bar": "missed, with an error in a change of 2.7% among films, against a bar of 2% and 22% for predicting no change", "least_change_taken_as_resolved": "4%"}, "mean coordination number": {"bar": "missed, with an error in a change of 13% (15% among films), against a bar of 10% and 69% for predicting no change", "least_change_taken_as_resolved": "17%"}}}, "atoms_in_the_cell": {"N": 34, "O": 24, "Si": 30, "Sr": 15}, "density_g_per_cm3": 3.613, "youngs_modulus_gpa": 121.64, "mean_coordination": 4.933, "mean_bond_length_angstrom": 2.15, "formation_energy_ev_per_atom": -2.016, "bulk_modulus_gpa": 90.447, "shear_modulus_gpa": 47.67, "failures": [], "structure_from_the_learned_potential": {"cubic_cell_side_angstrom": 11.163, "positions_angstrom": {"N": [[6.326, 2.673, 4.121], [10.503, 3.285, 6.472], [9.777, 1.91, 10.081], [8.912, 4.86, 4.555], [5.232, 3.981, 10.102], [2.764, 5.693, 6.5], [3.605, 5.76, 0.367], [10.617, 4.417, 10.801], [4.599, 3.436, 6.924], [4.034, 3.715, 4.448], [0.495, 4.801, 4.367], [3.958, 1.607, 9.042], [1.062, 9.236, 1.825], [5.109, 0.901, 5.487], [7.627, 4.206, 6.484], [9.845, 5.302, 2.088], [8.391, 4.243, 9.092], [0.863, 6.964, 0.155], [2.684, 9.0, 10.572], [7.827, 0.16, 4.269], [1.514, 9.92, 8.128], [0.622, 5.881, 8.598], [7.281, 7.003, 5.657], [10.476, 8.285, 7.35], [1.494, 0.773, 10.219], [4.068, 0.209, 0.389], [11.053, 9.592, 10.512], [10.442, 11.084, 8.273], [5.88, 0.169, 2.62], [2.87, 2.887, 0.121], [3.933, 9.349, 1.976], [9.628, 6.692, 9.624], [6.161, 5.487, 3.846], [7.119, 5.901, 11.059]], "O": [[3.17, 0.688, 3.052], [2.925, 4.729, 9.102], [10.877, 2.774, 1.795], [8.584, 1.847, 7.626], [2.588, 8.872, 4.299], [8.426, 0.316, 1.548], [7.785, 9.053, 2.562], [5.759, 3.943, 1.695], [7.368, 9.133, 7.245], [4.226, 9.614, 8.513], [9.739, 5.884, 6.852], [5.498, 8.942, 11.019], [0.587, 1.945, 4.463], [1.987, 3.143, 6.183], [2.732, 7.437, 8.46], [7.322, 6.857, 8.543], [7.815, 3.303, 0.286], [7.848, 0.069, 9.375], [0.07, 10.228, 5.718], [6.421, 2.412, 8.408], [2.531, 7.062, 2.462], [1.346, 4.843, 1.564], [10.27, 7.186, 3.939], [5.214, 7.437, 7.256]], "Si": [[5.518, 4.024, 3.39], [3.582, 4.283, 10.698], [2.802, 9.045, 8.821], [7.348, 5.441, 5.084], [7.571, 10.672, 2.673], [6.791, 7.614, 7.117], [2.292, 5.913, 8.115], [0.031, 9.785, 7.268], [9.358, 4.451, 6.169], [2.169, 6.18, 1.108], [7.7, 3.253, 7.85], [3.089, 1.365, 10.503], [9.147, 0.922, 8.896], [8.071, 5.88, 9.623], [11.105, 5.981, 10.213], [4.871, 2.922, 8.636], [10.411, 6.768, 7.996], [3.275, 4.162, 6.037], [1.128, 8.769, 0.176], [10.961, 4.32, 1.342], [4.228, 11.089, 2.139], [9.206, 3.425, 10.38], [10.252, 5.538, 3.718], [0.553, 3.379, 5.289], [6.443, 4.354, 0.172], [6.261, 0.89, 4.191], [2.446, 8.741, 2.677], [5.087, 2.601, 5.452], [0.647, 10.733, 9.453], [4.067, 9.617, 0.214]], "Sr": [[4.977, 7.003, 9.596], [10.926, 0.488, 1.038], [8.771, 9.073, 9.284], [4.499, 7.104, 5.122], [2.385, 0.139, 5.272], [5.827, 11.052, 7.732], [9.864, 7.803, 1.675], [6.554, 1.019, 11.156], [5.971, 7.404, 1.755], [1.031, 7.215, 5.293], [8.801, 8.818, 5.136], [2.207, 2.864, 2.65], [0.915, 2.895, 8.831], [9.805, 1.026, 5.659], [8.55, 3.002, 2.722]]}}, "structure_relaxed_by_dft": {"cubic_cell_side_angstrom": 11.152, "positions_angstrom": {"N": [[6.317, 2.663, 4.124], [10.495, 3.282, 6.48], [9.768, 1.905, 10.067], [8.909, 4.848, 4.549], [5.222, 3.973, 10.086], [2.766, 5.696, 6.487], [3.608, 5.751, 0.386], [10.614, 4.408, 10.78], [4.603, 3.44, 6.918], [4.026, 3.719, 4.447], [0.509, 4.794, 4.372], [3.967, 1.593, 9.033], [1.061, 9.232, 1.831], [5.098, 0.885, 5.486], [7.61, 4.203, 6.474], [9.843, 5.296, 2.085], [8.383, 4.243, 9.08], [0.863, 6.953, 0.166], [2.674, 8.979, 10.568], [7.82, 0.147, 4.27], [1.514, 9.913, 8.116], [0.624, 5.886, 8.584], [7.286, 7.007, 5.637], [10.457, 8.277, 7.326], [1.488, 0.776, 10.201], [4.066, 0.205, 0.382], [11.039, 9.577, 10.501], [10.429, 11.073, 8.261], [5.873, 0.166, 2.626], [2.864, 2.882, 0.114], [3.93, 9.335, 1.972], [9.619, 6.69, 9.618], [6.153, 5.476, 3.845], [7.097, 5.895, 11.033]], "O": [[3.168, 0.688, 3.042], [2.924, 4.747, 9.101], [10.857, 2.766, 1.792], [8.576, 1.846, 7.608], [2.591, 8.881, 4.304], [8.411, 0.337, 1.548], [7.779, 9.041, 2.545], [5.756, 3.928, 1.692], [7.382, 9.143, 7.23], [4.236, 9.609, 8.558], [9.729, 5.877, 6.847], [5.501, 8.916, 11.012], [0.606, 1.937, 4.476], [1.985, 3.141, 6.209], [2.73, 7.442, 8.432], [7.315, 6.857, 8.521], [7.809, 3.301, 0.282], [7.836, 0.068, 9.368], [0.066, 10.217, 5.703], [6.417, 2.4, 8.401], [2.518, 7.054, 2.476], [1.347, 4.828, 1.567], [10.268, 7.174, 3.933], [5.213, 7.476, 7.232]], "Si": [[5.51, 4.012, 3.396], [3.576, 4.282, 10.688], [2.798, 9.043, 8.825], [7.346, 5.437, 5.075], [7.561, 10.663, 2.67], [6.797, 7.625, 7.093], [2.286, 5.916, 8.1], [0.029, 9.776, 7.259], [9.347, 4.443, 6.168], [2.166, 6.17, 1.116], [7.687, 3.254, 7.841], [3.087, 1.359, 10.488], [9.135, 0.924, 8.881], [8.061, 5.879, 9.609], [11.097, 5.976, 10.203], [4.868, 2.915, 8.621], [10.396, 6.765, 7.989], [3.273, 4.16, 6.037], [1.123, 8.758, 0.185], [10.949, 4.313, 1.331], [4.226, 11.072, 2.13], [9.197, 3.421, 10.364], [10.251, 5.522, 3.714], [0.558, 3.376, 5.301], [6.429, 4.347, 0.167], [6.256, 0.883, 4.199], [2.45, 8.736, 2.679], [5.072, 2.589, 5.448], [0.642, 10.721, 9.444], [4.065, 9.601, 0.204]], "Sr": [[4.969, 6.994, 9.567], [10.909, 0.485, 1.049], [8.748, 9.062, 9.282], [4.496, 7.093, 5.107], [2.379, 0.139, 5.249], [5.822, 11.038, 7.729], [9.843, 7.796, 1.672], [6.54, 1.017, 11.144], [5.964, 7.392, 1.769], [1.027, 7.233, 5.295], [8.817, 8.814, 5.116], [2.196, 2.854, 2.65], [0.906, 2.897, 8.827], [9.797, 1.029, 5.652], [8.527, 2.992, 2.71]]}}, "run_times": ["melt and quench on the learned potential PET-MAD-S 1.6 (with VASP's single points, to correct its pressure), 6 runs (98 to 103 atoms): 5,401 to 7,709 s each on 4 vCPUs (AMD EPYC).", "r²SCAN+rVV10 relaxation in VASP, 6 runs (98 to 103 atoms): 229 to 1,197 s each on 16 vCPUs (AMD EPYC, Intel Xeon).", "r²SCAN response to a field in VASP, 4 runs (98 to 102 atoms): 790 to 1,811 s each on 16 vCPUs (AMD EPYC, Intel Xeon).", "r²SCAN+rVV10 force constants in VASP, 4 runs (98 to 102 atoms): 509 to 974 s each on 16 vCPUs (AMD EPYC, Intel Xeon).", "r²SCAN+rVV10 elastic constants in VASP, 6 runs (98 to 103 atoms): 538 to 1,644 s each on 16 vCPUs (AMD EPYC, Intel Xeon).", "HSE06 levels in VASP, 4 runs (98 to 102 atoms): 187 to 261 s each on 16 vCPUs (AMD EPYC).", "r²SCAN optical spectrum in VASP, 4 runs (98 to 102 atoms): 465 to 752 s each on 16 vCPUs (AMD EPYC, Intel Xeon)."]}